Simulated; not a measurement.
{"formula": "Na2MoS4", "space_group": "P2_1/m", "property": "electric field gradients and quadrupole couplings", "method": {"name": "r²SCAN+rVV10", "program": "dft", "known_error": "In our tests on 74 crystals, 83 quadrupole couplings of various elements lay typically 10% from the measured ones, and within 25% four times in five, though small ones can be far off."}, "notes": ["The gradients are for atoms at rest. Vzz is the tensor's principal value of largest size. A coupling is the size of eQVzz/h, for the isotope's tabulated quadrupole moment Q (Stone, IAEA, INDC(NDS)-0833, 2021). A site's number counts its element's sites in the structure's order.", "The remaining notes are on the crystal's structure and ground state.", "The gap in r²SCAN+rVV10 is typically 20 to 30% too narrow, by our tests."], "caution": "Some of these results are doubtful; see the notes after them.", "values": {"sites": {"Na1": {"Vzz_1e21_V_per_m2": 0.48, "asymmetry": 0.77, "Vzz_axis": "along b", "isotope": "23Na", "quadrupole_coupling_size_MHz": 1.2, "highest_NQR_line_MHz": 0.655}, "Na2": {"Vzz_1e21_V_per_m2": -0.31, "asymmetry": 0.61, "Vzz_axis": "at 20° to its shortest bond (to S)", "isotope": "23Na", "quadrupole_coupling_size_MHz": 0.78, "highest_NQR_line_MHz": 0.413}, "Mo": {"Vzz_1e21_V_per_m2": 2.52, "asymmetry": 0.85, "isotope": "95Mo", "quadrupole_coupling_size_MHz": 1.34, "highest_NQR_line_MHz": 0.364}, "S1": {"Vzz_1e21_V_per_m2": 1.05, "asymmetry": 0.98, "isotope": "33S", "quadrupole_coupling_size_MHz": 1.76, "highest_NQR_line_MHz": 1.01}, "S2": {"Vzz_1e21_V_per_m2": 0.8, "asymmetry": 0.16, "isotope": "33S", "quadrupole_coupling_size_MHz": 1.35, "highest_NQR_line_MHz": 0.677}, "S3": {"Vzz_1e21_V_per_m2": 1.75, "asymmetry": 0.79, "isotope": "33S", "quadrupole_coupling_size_MHz": 2.94, "highest_NQR_line_MHz": 1.62}}}, "structure": {"cell": {"a": 6.518, "b": 6.845, "c": 7.789, "beta": 107.31}, "sites": [["Na", "2e", 0.2192, 0.25, 0.0495], ["Na", "2e", 0.2531, 0.25, 0.5646], ["Mo", "2e", 0.7747, 0.25, 0.1972], ["S", "2e", 0.5703, 0.25, 0.3749], ["S", "2e", 0.5916, 0.25, 0.9138], ["S", "4f", 0.0078, 0.4972, 0.745]], "relaxed_in": "r²SCAN+rVV10", "starting_structure": "a calculated one from the Alexandria database"}, "ground_state": {"method": "r²SCAN+rVV10", "program": "dft", "energy_above_hull_meV_per_atom": 61, "magnetic_order": "none"}, "notes_on_the_results": {"notes": ["Where the asymmetry is near 1, Vzz's sign and axis say little."]}, "run_times": {"this_property": ["r²SCAN+rVV10 single point with electric field gradients (14 atoms, 120 k-points): 13 s on 16 vCPUs (Intel Xeon)."]}}